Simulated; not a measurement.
{"kind": "the pinning of a ferroelectric domain wall by a point defect", "material": "AlN", "phase": "wurtzite (P6₃mc), whose non-polar parent has flat hexagonal layers. That phase is assumed, and needn't be the stable one, nor switch in practice", "condition": "on its own relaxed lattice", "wall": "180° wall on (10-10), the zigzag inversion boundary IDB*", "defect": "Sc in place of Al paired with O in place of N, with a charge of +1", "site": "at (0.333, 0.667, 0) and (0.333, 0.667, −0.5) of the non-polar parent's cell", "method": "Plane-wave PAW DFT at 0 K, with no applied field and no zero-point energy, in our DFT code, whose builds are named with the runs below. The main method is r²SCAN+rVV10, on whose forces the structures were relaxed. The periodic cell has 216 sites and two walls, and is 24 Å long. Its vectors are held at the clean cell's, midway through a step. The defect repeats every 9.3 Å along the wall, one to 93 Å², and every energy is for that area. A uniform background balances its charge, with no correction. Its images make a charged sheet, whose field can attract a wall that is more polarisable than a domain. One wall was put at 4 places, 2.7 Å apart. At each, the defect began on its own site, wherever the switching had carried that, and its diffusion wasn't searched. Deep in a domain the defect lies 7.2 Å or more from either wall. Each time DFT relaxed it, the learned potential PET-MAD then relaxed 11 shaken copies, and DFT tried the lowest other forms that it found, and those from the wall's other places, if any. A wall's stated distance leaves out any slide or lean of under a fifth of a step. At its lowest place, the host's moves and any empty site count from a clean cell whose wall lies only about there, which can shift them by 0.1 Å or more. A climbing elastic band joins each place to the next. It began on the clean wall's path, and on another too where PET-MAD found a lower one from other orders of the moving rows. The wall was held flat, so that all the rows of atoms in one plane reverse together, and PET-MAD proposed the band's steps. A wall that moves row by row meets lower barriers. The values in r²SCAN, PBEsol, LDA and HSE06 are single points on the main method's structures, stretched to each one's own lattice, which tend to agree better than separate relaxations would. Our DFT code's energies are on a shifted 2×2×1 k-mesh, at a cutoff of 540 eV (510 in HSE06). Its search for lower electronic states was on for each of those points, which were closed shells, without spin.", "numerical_checks": "For 55 cases in AlN, GaN and ZnO, a cell of 1.5 or 2 times the area, with longer columns, changed 54 bindings by 0.012 eV on average (7% of their mean size, and 0.15 eV at most, though some under 0.04 eV rose by half or more), and one by 0.22 eV, or 46% (GaN's N vacancy with a charge of +3, which took another form in the wider cell). But the barrier through the defect, less the clean wall's, fell in 46 of the 47 that have one, on average by about 100% of its mean size, and in nine enough to change its sign. For three defects in PbTiO₃, at 2.25 times the area, those two changes were 27% and 87%. For six at HfO₂'s Pbca wall, at twice the area, they were 7% and 104%, and for a charged vacancy the second changed sign. At another of HfO₂'s (010) walls three bindings fell by 8 to 38%, most for a charged vacancy that had held the wall partway through a step. So barriers, and such bindings, hold only for the cell that is named. Other walls of fluorites, and the niobates, hadn't been compared so. In 16 cases VASP's bindings on the same structures differed by 4% on average. Three times as many shaken copies changed none of 15 defects in AlN, HfO₂ and PbTiO₃ by over 1 meV, but shakes can miss a lower form altogether. Only fluorites can have had such starts, and the method says if they did. ", "series": ["The 180° wall on (10-10), the zigzag inversion boundary IDB*, in AlN, on its own relaxed lattice, with a defect at (0.333, 0.667, 0) and (0.333, 0.667, −0.5) of the non-polar parent's cell, in a supercell of 216 sites, changing the defect"], "lab_check": "No measured barrier or binding energy was found, nor any directly measured wall energy, so those are unchecked. The main method met five of six marks on walls' structure and gap, which were set beforehand. At GaN's (10-10) wall one domain's Ga layers lie 7.5 pm along c from the other's N layers, against a measured 8 ± 1 (7% less), and the wall expands by 4.7 pm, against 0 ± 4, which is the miss (1.7% of the planes' spacing; Labat et al., doi:10.1021/acsnano.5b03857). That plane is lower than (11-20), as is seen. The gap there is unchanged within 0.4%, where luminescence suggests a fall of 0.55% (arXiv:1607.04036). That met its mark only barely, so small changes of a gap shouldn't be trusted. In GaN with 31% Sc, the steps between facing columns are 2% larger for the metals, and 15% smaller for N, than those imaged in a film that its authors modelled at that share (arXiv:2312.08645).", "frame": "The wall lies in the xy plane, with the domain A above it and B below, and a step moves it upwards, so that B grows. From the non-polar parent, A's cations are shifted against its anions towards +x, and B's towards −x, and at a 90° wall both towards +z as well. A row is a line of atoms along x.", "meanings": "The binding energy is how far the lowest of the wall's places lies below the defect deep in the domain that it prefers. It's about zero or negative for a defect that repels the wall. The highest climb is the largest rise from any place to a later one as the wall passes, where steps beyond those calculated are taken to have the clean barrier.", "binding_energy_eV": {"r²SCAN+rVV10": 0.047, "r²SCAN": 0.05, "PBEsol": 0.052, "LDA": 0.051, "HSE06": 0.063}, "energy_deep_in_B_less_that_deep_in_A_eV": {"r²SCAN+rVV10": -0.293, "r²SCAN": -0.291, "PBEsol": -0.258, "LDA": -0.268, "HSE06": -0.284}, "clean_wall's_barrier_eV": {"r²SCAN+rVV10": 3.109, "r²SCAN": 3.11, "PBEsol": 2.868, "LDA": 2.976, "HSE06": 3.071}, "barrier_of_the_step_through_the_defect_upwards_and_downwards_eV": {"r²SCAN+rVV10": [3.434, 3.248], "r²SCAN": [3.448, 3.26], "PBEsol": [3.126, 2.961], "LDA": [3.233, 3.064], "HSE06": [3.405, 3.212]}, "highest_climb_to_pass_the_defect_upwards_and_downwards_eV": {"r²SCAN+rVV10": [3.434, 3.451], "r²SCAN": [3.448, 3.453], "PBEsol": [3.126, 3.177], "LDA": [3.233, 3.296], "HSE06": [3.405, 3.418]}, "agreement": "The methods agree on the sign of the defect's binding energy to the wall, and span 25% of the largest value. The methods agree on the sign of the barrier of the step through the defect, as the mean of its two directions, less the clean wall's, and span 30% of the largest value. The methods agree on the sign of the highest climb to pass the defect, in the harder direction, less the clean wall's barrier, and span 11% of the largest value.", "as_the_wall_passes": {"states": ["defect deep in A", "wall 3.6 Å below the pair's middle", "top of band 1", "wall 0.9 Å below the pair's middle", "top of band 2", "wall 1.8 Å above the pair's middle", "top of band 3", "wall 4.5 Å above the pair's middle", "defect deep in B"], "energies_eV": {"r²SCAN+rVV10": [0.0, -0.049, 3.111, -0.34, 3.094, -0.155, 2.819, -0.279, -0.293], "r²SCAN": [0.0, -0.049, 3.112, -0.341, 3.107, -0.153, 2.822, -0.276, -0.291], "PBEsol": [0.0, -0.04, 2.863, -0.309, 2.816, -0.145, 2.614, -0.245, -0.258], "LDA": [0.0, -0.041, 2.972, -0.319, 2.914, -0.151, 2.712, -0.255, -0.268], "HSE06": [0.0, -0.045, 3.059, -0.347, 3.058, -0.154, 2.79, -0.269, -0.284]}}, "in_r²SCAN+rVV10": {"clean_wall_energy_mJ_per_m2": 257, "single_domain": {"lattice_Å": {"a": 3.104, "c": 4.973}, "change_of_polarisation_as_the_wall_passes_by_Berry_phases_µC_per_cm2": 269.7}, "deep_in_A": {"Sc in place of Al": {"distances_to_the_nearest_counter_ions_Å": [2.03, 2.03, 2.03, 2.06, 3.1], "Bader_charge": 1.88}, "O in place of N": {"distances_to_the_nearest_counter_ions_Å": [1.96, 1.96, 1.97, 2.02, 3.1], "Bader_charge": -1.8}, "from_the_first_part_to_the_second_Å": [-3.1, 0.0, 0.0], "furthest_move_of_a_host_atom": "N, by 0.20 Å"}, "deep_in_B": {"Sc in place of Al": {"distances_to_the_nearest_counter_ions_Å": [2.01, 2.01, 2.01, 2.12, 2.92], "Bader_charge": 1.9}, "O in place of N": {"distances_to_the_nearest_counter_ions_Å": [1.92, 1.93, 1.93, 2.12, 2.98], "Bader_charge": -1.72}, "from_the_first_part_to_the_second_Å": [-2.12, 0.0, 0.0], "furthest_move_of_a_host_atom": "N, by 0.15 Å"}, "at_the_lowest_of_the_wall's_places": {"Sc in place of Al": {"distances_to_the_nearest_counter_ions_Å": [2.02, 2.02, 2.02, 2.23, 2.67], "Bader_charge": 1.89}, "O in place of N": {"distances_to_the_nearest_counter_ions_Å": [1.86, 1.87, 1.87, 2.67, 2.97], "Bader_charge": -1.76}, "from_the_first_part_to_the_second_Å": [-2.67, 0.0, -0.06], "furthest_move_of_a_host_atom": "Al, by 0.70 Å"}}, "from_the_last_filled_level_to_the_first_empty_one_on_the_k-mesh_deep_in_A_deep_in_B_and_at_the_lowest_place_eV": {"about": "The charged sheet bends the bands across this cell, which can narrow these by 1 eV or more, and in a squat cell its images can widen them. So they're neither the crystal's gap nor a lone defect's level.", "r²SCAN+rVV10": [4.81, 4.48, 4.3], "HSE06": [5.61, 5.48, 5.27], "with_the_walls_and_no_defect": {"r²SCAN+rVV10": 5.5, "HSE06": 6.26}}, "structure_in_r²SCAN+rVV10": {"about": "The atoms within 3.9 Å of the first-named part of the defect at the lowest of the wall's places, in Å from it.", "atoms": ["Sc 0.000 0.000 0.000", "N -0.003 0.000 -2.015", "N -0.574 -1.682 0.950", "N -0.574 1.683 0.950", "N 2.233 0.000 -0.082", "O -2.667 0.000 -0.055", "Al 1.885 0.000 -1.987", "Al -2.432 1.603 0.886", "Al -2.432 -1.603 0.886", "Al 2.512 -1.636 0.904", "Al 2.512 1.636 0.904", "Al 0.023 -3.145 -0.010", "Al 0.023 3.145 -0.010", "Al 0.029 -1.583 2.721", "Al 0.029 1.583 2.721", "Al -0.644 1.565 -2.797", "Al -0.644 -1.565 -2.797", "N -0.556 0.000 3.556", "N -0.068 3.099 -1.890", "N -0.068 -3.099 -1.890", "N 1.922 -1.554 2.668", "N 1.922 1.555 2.668", "Al -3.135 0.000 -1.860", "N 1.938 -3.120 -0.022", "N 1.938 3.120 -0.022"]}, "run_times": ["r²SCAN+rVV10 relaxation of the unit cell in our DFT code, with starts or steps proposed by the learned potential PET-MAD, and its Berry phases (4 atoms): 26 s on 8 vCPUs (AMD EPYC).", "r²SCAN+rVV10 relaxations and elastic bands of a clean wall in our DFT code, with starts or steps proposed by the learned potential PET-MAD (36 atoms): 259 s on 8 vCPUs (AMD EPYC).", "r²SCAN+rVV10 single points in our DFT code, with a search for lower electronic states, 3 runs (36 to 216 atoms): 39 to 1,017 s each on 8 vCPUs (AMD EPYC).", "r²SCAN+rVV10 relaxations and elastic bands of the clean wall in the defect's cell, in our DFT code, with starts or steps proposed by the learned potential PET-MAD (216 atoms): 1,138 s on 16 vCPUs (AMD EPYC).", "r²SCAN+rVV10 relaxations of the defect with the wall at one place, in our DFT code, with starts or steps proposed by the learned potential PET-MAD, 6 runs (216 atoms): 129 to 265 s each on 8 vCPUs (AMD EPYC).", "r²SCAN+rVV10 relaxations in our DFT code, where the defect's forms at the wall's places differed, from each other's (216 atoms): 127 s on 8 vCPUs (AMD EPYC).", "r²SCAN+rVV10 elastic bands of one step of the wall, in our DFT code, with starts or steps proposed by the learned potential PET-MAD, 3 runs (216 atoms): 923 to 2,042 s each on 8 vCPUs (AMD EPYC).", "r²SCAN relaxation of the unit cell in our DFT code, with starts or steps proposed by the learned potential PET-MAD, and its Berry phases (4 atoms): 22 s on 8 vCPUs (AMD EPYC).", "r²SCAN single points in our DFT code, with a search for lower electronic states, 2 runs (216 atoms): 166 to 839 s each on 8 vCPUs (AMD EPYC).", "PBEsol relaxation of the unit cell in our DFT code, with starts or steps proposed by the learned potential PET-MAD, and its Berry phases (4 atoms): 20 s on 8 vCPUs (AMD EPYC).", "PBEsol single points in our DFT code, with a search for lower electronic states, 2 runs (216 atoms): 149 to 272 s each on 8 vCPUs (AMD EPYC).", "LDA relaxation of the unit cell in our DFT code, with starts or steps proposed by the learned potential PET-MAD, and its Berry phases (4 atoms): 17 s on 8 vCPUs (AMD EPYC).", "LDA single points in our DFT code, with a search for lower electronic states, 2 runs (216 atoms): 111 to 210 s each on 8 vCPUs (AMD EPYC).", "HSE06 relaxation of the unit cell in our DFT code, with starts or steps proposed by the learned potential PET-MAD (4 atoms): 19 s on 8 vCPUs (AMD EPYC).", "HSE06 single points in our DFT code, with a search for lower electronic states, 2 runs (216 atoms): 57 to 97 s each on one H200."]}